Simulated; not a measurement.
{"formula": "NiSi64", "space_group": "P-43m", "property": "effective masses", "method": {"name": "r²SCAN without spin–orbit coupling or phonons, as the bare bands' conductivity masses, averaged over each edge's carriers at 300 K", "program": "The DFT code and BoltzTraP2 26.3.1", "known_error": "We have no test on the edges of a gap that may lie between d levels, whose masses depend strongly on the functional."}, "notes": ["The distance to the next band is the least at one k-point, among the states within 0.1 eV of the edge.", "A density-of-states mass gives the effective density of states at 300 K, and can lie under the conductivity mass where a band isn't parabolic.", "The calculated cell is nearly 32 copies of a smaller one. That folds the bands, so the next band can be the same one, brought from another wavevector.", "The remaining notes are on the crystal's structure and ground state.", "In an intermetallic compound, boride, carbide or silicide of a transition metal, the gap in r²SCAN can be too wide as well as too narrow."], "caution": "Some of these results are doubtful; see the notes after them.", "structure": {"cell": {"a": 10.888}, "sites": [["Ni", "1a", 0, 0, 0], ["Si", "4e", 0.1268, 0.1268, 0.1268], ["Si", "4e", 0.2513, 0.2513, 0.2513], ["Si", "4e", 0.625, 0.625, 0.625], ["Si", "4e", 0.7499, 0.7499, 0.7499], ["Si", "6f", 0.2493, 0, 0], ["Si", "6g", 0.2501, 0.5, 0.5], ["Si", "12h", 0.2496, 0.5, 0], ["Si", "12i", 0.125, 0.125, 0.6256], ["Si", "12i", 0.3753, 0.3753, 0.1247]], "relaxed_in": "r²SCAN", "starting_structure": "a calculated one from the Open Quantum Materials Database"}, "values": {"electron_mass_mₑ": 0.38, "electron_density_of_states_mass_mₑ": 0.34, "effective_density_of_conduction_states_at_300_K_per_cm3": 4.9e+18, "distance_to_the_next_conduction_band_eV": 0.24, "hole_mass_mₑ": 0.43, "hole_density_of_states_mass_mₑ": 2.0, "effective_density_of_valence_states_at_300_K_per_cm3": 7.3e+19, "distance_to_the_next_valence_band_eV": 0.0}, "ground_state": {"method": "r²SCAN", "program": "dft", "energy_above_hull_meV_per_atom": 30, "magnetic_order": "none"}, "notes_on_the_results": {"notes": ["The gap of these bands, 0.54 eV, is well under HSE06's with spin–orbit coupling, 0.99, but HSE06 can overstate the gaps of such compounds, so either may be the nearer."]}, "run_times": {"this_property": ["r²SCAN single point with band energies, 6 runs (65 atoms, 3×3×3 k-mesh): from 20 s (bands at 8 k-points) to 5.2 min (bands at 233 k-points) on 16 vCPUs (AMD EPYC), summing to 17 min.", "BoltzTraP2, band interpolation and Boltzmann transport (65 atoms, 11 bands, 373 irreducible k-points): 4 s on 4 vCPUs (AMD EPYC).", "Together these used 4.5 vCPU-hours."]}}